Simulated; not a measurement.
{"formula": "Sm3CBr5", "space_group": "P-1", "property": "relaxed structure and formation energy", "method": {"name": "r²SCAN+rVV10", "program": "our DFT code"}, "notes": ["A learned potential took the relaxation's first steps, and DFT finished it. No distortion of lower symmetry was looked for, except any that an order of spins or orbitals brings, so the crystal may be unstable against one.", "The hull is built from a list of measured and predicted phases of these elements, in the same method. Most of those were relaxed by a learned potential and then loosely by DFT, which in a few left the potential's cell as it was.", "A label such as Sm1 counts that element's sites, in the structure's order.", "Sm is calculated as trivalent, with its 4f electrons held in the core, so their moment and levels are left out. Its PAW file is pslibrary's, regenerated with an added f projector that was set by agreement with VASP."], "caution": "Some of these results are doubtful; see the notes after them.", "structure": {"cell": {"a": 7.39, "b": 8.852, "c": 8.939, "alpha": 107.93, "beta": 97.39, "gamma": 105.7}, "sites": [["Sm", "2i", 0.0252, 0.2166, 0.4168], ["Sm", "2i", 0.1107, 0.5414, 0.2655], ["Sm", "2i", 0.3981, 0.6548, 0.7015], ["C", "2i", 0.0956, 0.5343, 0.5463], ["Br", "2i", 0.0937, 0.8737, 0.318], ["Br", "2i", 0.1721, 0.2228, 0.1328], ["Br", "2i", 0.262, 0.5867, 0.9696], ["Br", "2i", 0.3585, 0.9767, 0.7829], ["Br", "2i", 0.4544, 0.313, 0.5895]], "relaxed_in": "r²SCAN+rVV10", "before_relaxation": {"source": "a guess, made by putting other elements into another crystal's structure, and relaxing or resizing it with learned potentials", "space_group": "P-1", "cell": {"a": 7.487, "b": 8.991, "c": 9.075, "alpha": 108.11, "beta": 97.16, "gamma": 105.48}, "sites": [["Sm", "2i", 0.0266, 0.221, 0.4166], ["Sm", "2i", 0.1109, 0.5437, 0.2703], ["Sm", "2i", 0.3866, 0.6468, 0.6963], ["C", "2i", 0.0923, 0.5325, 0.545], ["Br", "2i", 0.0878, 0.8715, 0.3235], ["Br", "2i", 0.186, 0.235, 0.1455], ["Br", "2i", 0.2505, 0.5822, 0.9616], ["Br", "2i", 0.3458, 0.9637, 0.7784], ["Br", "2i", 0.458, 0.3164, 0.5855]]}}, "values": {"formation_energy_eV_per_atom": -1.833, "energy_above_hull_meV_per_atom": 0, "band_gap_eV": 0.55, "gap_is_direct": false, "least_direct_gap_eV": 0.61, "density_g_per_cm3": 5.5, "volume_Å3_per_atom": 28.95, "magnetic_order_without_4f_moments": "none", "dimensions_of_bonding": 3, "is_polar": false, "nearest_neighbours_Å": {"C–C": 1.41, "Sm–C": 2.25, "Sm–Br": 2.82}, "neighbours": {"Sm1 and Sm2": "2 C at 2.53 to 2.56 Å (32° apart), 5 Br at 2.87 to 3.10 Å and 2 Sm at 3.44 to 3.48 Å", "Sm3": "1 C at 2.25 Å and 5 Br at 2.82 to 3.06 Å [SmCBr₅ octahedron, angles 83 to 96°]", "C": "1 C at 1.41 Å and 5 Sm (1 at 2.25 and 4 at 2.53 to 2.56 Å)", "Br1, Br2 and Br3": "3 Sm at 2.87 to 3.09 Å", "Br4": "2 Sm at 2.82 and 2.89 Å (82° apart)", "Br5": "4 Sm at 3.01 to 3.10 Å"}, "lowest_mixture_of_other_formulas": [{"formula": "Sm10C4Br15", "space_group": "P-1", "share_of_atoms": 0.744, "formation_energy_eV_per_atom": -1.756, "structure_is_by_analogy": true}, {"formula": "SmBr3", "space_group": "Cmcm", "share_of_atoms": 0.171, "formation_energy_eV_per_atom": -2.167, "structure_is_from": "the Materials Project"}, {"formula": "Sm4CBr5", "space_group": "C2/m", "share_of_atoms": 0.086, "formation_energy_eV_per_atom": -1.707, "structure_is_from": "Alexandria"}], "energy_above_that_mixture_meV_per_atom": -11}, "notes_on_the_results": {"notes": ["With a gap as narrow as this crystal's, r²SCAN+rVV10 can put the wrong valley lowest, as it does in Ge.", "Through its 2 C and 5 Br, Sm1 shares faces with 2 Sm, edges with 5 Sm, and corners with 2 Sm. Through its 2 C and 5 Br, Sm2 shares faces with 2 Sm, edges with 5 Sm, and corners with 3 Sm. Through its 1 C and 5 Br, Sm3 shares edges with 7 Sm, and a corner with 1 Sm (Sm–Br–Sm 175°).", "The formation energy is relative to rhombohedral Sm, graphite and solid Br₂.", "Learned potentials relaxed some other structures of this formula and put them higher, and DFT didn't calculate them, so one may still be lower.", "Holding 4f in the core leaves false steps in formation energy from one lanthanide to the next. The energy above the hull mostly cancels these steps. A frozen 4f shell overstates the lanthanides' contraction. In our r²SCAN tests against measured cells, insulators' volumes were typically 2% too large with Pr or Nd and 1 to 2% too small with Dy to Tm, against 0.5% too large with Y, La or Lu. Sm's empty 4f level may really lie below the conduction band, and narrow the gap. Sm is really divalent in salts such as its diiodide, but is held trivalent here. So this crystal may really lie above a mixture that holds Sm²⁺.", "No moments survive from a start with parallel spins.", "The band gap is indirect, from the zone-boundary point k = (0.5, −0.5, 0) to the zone-boundary point k = (0.5, 0, −0.5). The least direct gap lies at the zone-boundary point k = (0.5, −0.5, 0). Here k is in the reciprocal axes of the conventional cell.", "At its size, the gap in r²SCAN+rVV10 is typically 20 to 40% too narrow, by our tests, and can be under half the real one."], "on_the_method": {"known_error": "On compounds with a large volume per atom in our tests, it missed measured formation enthalpies by 0.06 eV per atom and volumes by 1.7% on average. Its competing phases and elements may have used any of our builds. Put on one zero, their energies agreed within 0.13 meV per atom in nine of ten, but about one magnetic run in fifty ended in another state."}}, "run_times": {"relaxation_and_ground_state": ["The learned potential PET-OMat, first guess at the structure, which DFT may not use (18 atoms): 14 s on 4 vCPUs (Intel Xeon).", "Our DFT code, r²SCAN+rVV10 single point, 3 runs (18 atoms): from 8 s (18 k-points, spin-polarised) to 27 s (96 k-points) on 16 vCPUs (Intel Xeon), summing to 60 s.", "Our DFT code, r²SCAN+rVV10 relaxation (18 atoms, 36 k-points, 6 steps): 17 s on 16 vCPUs (Intel Xeon).", "Our DFT code, r²SCAN+rVV10 single point with band energies, 2 runs (18 atoms, 48 k-points): 22 s (bands at 66 k-points) and 24 s (bands at 156 k-points) on 16 vCPUs (Intel Xeon).", "Together these used 34 vCPU-minutes."]}}